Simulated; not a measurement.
{"step": "Al(hfac)(CH3)* → Al(CH3)* + hfac*", "abbreviations": {"hfac": "hexafluoroacetylacetonate, C5HO2F6"}, "face": "Rh(100)", "about": "Part of a network of reactions for the thermal atomic layer deposition of Rh on itself. The slab was cut from the crystal at rev-vdW-DF2's lattice (a = 3.811 Å), and is 7.6 Å thick, with its lowest 60% of atoms held. In rev-vdW-DF2 its surface energy is 14% above that of the lowest face that was tried, (111). In rev-vdW-DF2's tests of this slab with Cl, CO and an adatom, a finer k-mesh than the energies' moved an energy of adsorption by up to 0.01 eV (0.6%), a wider cell (where the site was the same) by 0.007 eV (0.4%), and more held layers by 0.02 eV (1.1%), where the percentages are of those energies' mean size.", "method": "Plane-wave PAW DFT in our DFT code. rev-vdW-DF2 made the structures and vibrations, from starts that learned potentials proposed, and r²SCAN+rVV10, optB88-vdW and RPBE are single points on those structures. optB88-vdW is close kin to rev-vdW-DF2, so their agreement shows little, and RPBE has no dispersion, so it binds large fragments too weakly. A star marks what is adsorbed. Each fragment is alone in its cell on a clean face, where a film that grows is crowded and rough. Energies are electronic, with no zero-point energy unless they say so. The slab is Rh125, with its lowest 75 atoms held, in a cell of 1.82 nm² by 25 Å, with a dipole correction. Its k-mesh is 2×2 shifted for structures and 3×3 shifted for energies, which are extrapolated from a Gaussian smearing of 0.2 eV. Each energy had a search for lower electronic states. rev-vdW-DF2's also tested for a magnet, and the other methods have spin only where it found one. Wavenumbers are with the slab held still, so by the reduced mass the stretch of a bond to one of its atoms is too low, by up to about half where that atom is much the lighter. Reactants and products are each at their lowest found, and apart, from runs that aren't among those timed here. Atoms count as bonded within 1.22 times the sum of their covalent radii plus 0.1 Å, and hollows of different stacking aren't told apart.", "search": "The learned potential PET-MAD began 32 scans, and refined the lowest, which it also tried at 24 other places. Another learned potential climbed from 32 copies of the lowest tops. DFT tried 1 of the lowest paths, and a lower one may exist. Moves between sites and conformers are taken to be faster than the step. One calculator jumped between all these structures, which is the likely cause of any warning on its trajectory's energy.", "known_errors": ["Against 15 barriers of small molecules on Ru, Rh, Ir and NiAl, derived from measurements (three are those of functionals that match molecular beams, one of them RPBE), the mean absolute error was 0.41 eV (46% of the mean size) in rev-vdW-DF2, 0.50 (55%) in r²SCAN+rVV10, 0.35 (39%) in optB88-vdW and 0.16 (18%) in RPBE. On average rev-vdW-DF2 put the 7 from the gas 0.56 eV (77%) too low, the 5 splittings on the surface 0.29 eV (31%) too low and the 3 recombinations 0.28 eV (22%) too high. In rev-vdW-DF2, 29 differences between them of over 0.2 eV (0.87 on average) were 58% off, and 86% had the right sign. So rev-vdW-DF2 missed our pass mark (0.2 eV and 25%, with differences under 50% off and 85% right in sign). RPBE met it. Trends between faces are barely tested. No measured case had a halogen, a precursor or a large ligand, or was on Mo or a silicide.", "In all 26 whole reactions that were checked against tabulated enthalpies (of metal halides, carbonyls and RuO₄), all four methods put the way from the gaseous precursor to the film too far uphill, by a mean 1.6 to 1.9 eV a molecule (47% to 57% of the mean size). Their spread doesn't show this error, and how it's shared among the steps is unknown.", "A random 162 steps were searched again on PET-MAD alone, about three times as hard and from another seed. In rev-vdW-DF2 its top was over 0.1 eV lower (about 14% of a typical barrier) in 24, and that much higher in 11. Only 10 of the lower ones were converged saddles that lead to the products, and those were at most 0.5 eV lower.", "As a test of the program alone, VASP made r²SCAN+rVV10 single points on the same structures for 1099 steps of smaller fragments without spin. Its barriers differed from our DFT code's by a mean 0.004 eV (0.6% of their mean size), and by at most 0.03."], "outcome": "The top is a saddle that was converged on DFT's forces, with a negative curvature along its mode. DFT relaxations from its two sides gave the structures before and after it. Those could stop at 0.05 eV/Å, so either may be a shelf and no true minimum.", "top_above_the_reactants_eV": {"rev-vdW-DF2": 1.11, "r²SCAN+rVV10": 1.21, "optB88-vdW": 1.15, "RPBE": 0.95, "range": "0.26 eV, 24% of their mean size (0.10 eV without RPBE)"}, "reaction_energy_eV": {"rev-vdW-DF2": 0.62, "r²SCAN+rVV10": 0.64, "optB88-vdW": 0.7, "RPBE": 0.41, "range": "0.29 eV, 49% of their mean size (0.08 eV without RPBE)", "signs": "agree"}, "rates": {"about": "By transition-state theory, at kT/h over the highest in free energy of the top and the two sides, with no tunnelling, diffusion or count of equivalent paths. Where two fragments meet, a constant is per site, and is to be multiplied by both coverages. The adsorbate's atoms vibrate harmonically on a rigid slab, with imaginary modes and those under 50 cm⁻¹ raised to that, which understates the entropy of what is loosely bound.", "°C": [200, 300, 400], "forward": {"rev-vdW-DF2_zero_point_change_to_the_top_eV": -0.04, "rev-vdW-DF2_prefactor_over_the_top_at_300_°C_per_s": "2.4e+13", "log10_rate_constant_per_s": {"rev-vdW-DF2": [2.0, 4.0, 5.4], "r²SCAN+rVV10": [0.9, 3.1, 4.7], "optB88-vdW": [1.5, 3.6, 5.1], "RPBE": [3.7, 5.4, 6.6], "range": [2.8, 2.3, 1.9], "range_without_RPBE": [1.1, 0.9, 0.7]}}, "backward": {"rev-vdW-DF2_zero_point_change_to_the_top_eV": -0.01, "rev-vdW-DF2_prefactor_over_the_top_at_300_°C_per_s": "4.4e+12", "log10_rate_constant_per_s": {"rev-vdW-DF2": [7.5, 8.4, 9.0], "r²SCAN+rVV10": [6.6, 7.6, 8.4], "optB88-vdW": [7.8, 8.7, 9.3], "RPBE": [6.9, 7.9, 8.6], "range": [1.2, 1.1, 0.9], "range_without_RPBE": [1.2, 1.1, 0.9]}}}, "in_rev-vdW-DF2": {"apart": {"Al(hfac)(CH3)*": "Al to 2 Rh; O to 1 Rh (×2); C to 1 Rh (×2); C to 2 Rh", "Al(CH3)*": "Al to 4 Rh", "hfac*": "O to 1 Rh (×2); C to 1 Rh (×2); C to 2 Rh"}, "along_the_path": {"before": {"eV_against_the_top_on_the_structures_mesh": -1.08, "parting_Al1–O11_Å": 1.86, "bonded": "Al to 2 Rh; O to 1 Rh (×2); C to 1 Rh (×2); C to 2 Rh"}, "top": {"eV_against_the_top_on_the_structures_mesh": 0.0, "parting_Al1–O11_Å": 3.6, "bonded": "Al to 2 Rh; O to 1 Rh (×2); C to 1 Rh (×2); C to 2 Rh"}, "after": {"eV_against_the_top_on_the_structures_mesh": -0.49, "parting_Al1–O11_Å": 4.82, "bonded": "Al to 4 Rh; O to 1 Rh (×2); C to 1 Rh (×2); C to 2 Rh"}}, "at_the_top": {"bonds_to_the_slab_Å": {"Al1–Rh(s)": [2.41, 2.41], "O6–Rh(s)": [2.02], "C7–Rh(s)": [2.13], "C8–Rh(s)": [2.35, 2.35], "C10–Rh(s)": [2.13], "O11–Rh(s)": [2.02]}, "own_bonds_Å": {"Al1–C2": 1.95, "O6–C7": 1.33, "C7–C8": 1.47, "C8–C10": 1.47, "C10–O11": 1.33, "C10–C12": 1.54, "C12–F13": 1.35, "C12–F14": 1.36, "C12–F15": 1.36, "C7–C16": 1.54, "C16–F17": 1.35, "C16–F18": 1.36, "C16–F19": 1.36}, "bader_charge_e": 0.15, "bader_charges_e": {"Al1": 1.88, "C2": -0.74, "O6": -0.98, "C7": 0.61, "C8": -0.13, "C10": 0.61, "O11": -0.98, "C12": 1.74, "F13": -0.61, "F14": -0.64, "F15": -0.64, "C16": 1.74, "F17": -0.61, "F18": -0.64, "F19": -0.64}, "work_function_eV": {"clean": 5.37, "with_it": 5.42}, "d_band_centre_of_the_bonded_atoms_when_clean_eV": -1.69, "largest_move_of_a_slab_atom_Å": 0.11, "wavenumbers_cm-1": "77i 29 46 52 57 60 63 71 72 76 94 148 170 185 208 222 237 249 298 305 363 377 378 457 460 494 508 546 563 601 633 636 642 652 684 719 764 798 894 975 1023 1057 1071 1086 1094 1154 1159 1196 1226 1229 1350 1386 1389 2942 3026 3030 3081", "structure_Å": "Al1 0.00 0.00 1.97; C2 -0.01 0.11 3.92; H3 0.95 0.51 4.27; H4 -0.81 0.80 4.24; H5 -0.18 -0.87 4.37; O6 -1.40 3.32 2.02; C7 -1.29 4.64 2.07; C8 0.00 5.34 2.00; H9 0.00 6.34 2.43; C10 1.29 4.64 2.07; O11 1.40 3.32 2.02; C12 2.30 5.24 3.07; F13 2.01 4.82 4.32; F14 2.28 6.60 3.09; F15 3.57 4.85 2.80; C16 -2.29 5.24 3.07; F17 -2.00 4.82 4.32; F18 -3.57 4.86 2.81; F19 -2.27 6.60 3.09; Rh(s) -1.36 0.04 -0.02; Rh(s) 1.36 0.04 -0.02; Rh(s) -1.38 2.73 0.08; Rh(s) -1.39 5.46 0.11; Rh(s) 1.38 5.46 0.11; Rh(s) 1.38 2.73 0.08"}}, "notes": ["Whatever has over nine atoms other than H is in a wider cell than the rest. Each energy is taken against its own cell's clean slab."], "run_times": ["a search for a fragment's poses with the learned potential PET-MAD (144 atoms): 1,179 s on 16 vCPUs (AMD EPYC).", "a search for a step's saddles with the learned potential PET-MAD (144 atoms): 2,260 s on 16 vCPUs (AMD EPYC).", "rev-vdW-DF2 search for a saddle and its ends in our DFT code, with the learned potential PET-MAD choosing the steps (144 atoms): 1,787 s on 16 vCPUs (AMD EPYC).", "rev-vdW-DF2 relaxation of a slab in our DFT code (125 atoms): 209 s on 16 vCPUs (Intel Xeon).", "a run of our DFT code that needed more memory, 2 runs (125 to 144 atoms): 624 to 912 s each on 16 vCPUs (Intel Xeon).", "rev-vdW-DF2 single point on a slab in our DFT code, with a search for lower electronic states, 2 runs (125 to 144 atoms): 396 to 1,073 s each on 32 vCPUs (AMD EPYC, Intel Xeon).", "r²SCAN+rVV10 single point on a slab in our DFT code, with a search for lower electronic states, 2 runs (125 to 144 atoms): 511 to 561 s each on 16 vCPUs (AMD EPYC, Intel Xeon).", "optB88-vdW single point on a slab in our DFT code, with a search for lower electronic states, 2 runs (125 to 144 atoms): 151 to 220 s each on 16 vCPUs (AMD EPYC).", "RPBE single point on a slab in our DFT code, with a search for lower electronic states, 2 runs (125 to 144 atoms): 226 to 285 s each on 16 vCPUs (Intel Xeon).", "rev-vdW-DF2 single point on a slab in our DFT code, with a search for lower electronic states (125 atoms): 210 s on 16 vCPUs (Intel Xeon).", "searches for saddles and their ends with a learned potential, and not DFT (144 atoms): 33 s on one shared H100.", "rev-vdW-DF2 force constants of an adsorbate by finite differences in our DFT code, 4 runs (144 atoms): 1,380 to 2,270 s each on 16 vCPUs (AMD EPYC, Intel Xeon)."]}